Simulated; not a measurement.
{"formula": "Cs2NaTl3Br6", "space_group": "C2/m", "property": "refractive index and optical absorption", "method": {"name": "r²SCAN+rVV10 by independent particles, moved to HSE06's gap, without excitons, local fields, phonons or spin–orbit coupling", "program": "dft", "known_error": "In our tests on 54 crystals with direct gaps over 1.2 eV, it missed the refractive index measured below the gap by 3% on average, while Abbe numbers were about a quarter too high, and absorption near the edge was often only half the measured."}, "notes": ["If p, d or f levels of Tl form a band edge, spin–orbit coupling mixes them, which can brighten a weak or forbidden transition, though not one that parity forbids, and can shrink the spread between polarisations.", "The onsets share the error of HSE06's gap. In our tests on ten halides of Tl or Pb, HSE06 without spin–orbit coupling missed the measured gap by 0.3 eV on average, either way.", "In our tests on five halides of Tl or Pb, HSE06's gap with the coupling was 0.4 to 1.0 eV narrower than the measured one.", "Coordinates of k are in the reciprocal axes of the conventional cell.", "The remaining notes are on the crystal's structure and ground state.", "Without spin–orbit coupling, the gap in r²SCAN+rVV10 of a halide of Tl or Pb is typically about 10% too narrow.", "With spin–orbit coupling a gap in r²SCAN+rVV10 is usually too narrow, so it needn't be nearer the real one than the gap without."], "caution": "Some of these results are doubtful; see the notes after them.", "values": {"refractive_index_at_long_wavelengths": 1.9, "electronic_permittivity": 3.6, "refractive_index_at_589_nm": 1.96, "refractive_index_at_589_nm_by_polarisation": {"perpendicular to the ab plane": 1.94, "along b": 1.96, "along a": 1.97}, "birefringence_at_long_wavelengths": 0.017, "birefringence_at_589_nm": 0.02, "abbe_number": 21, "onset_of_direct_absorption_at_1_per_μm_eV": 4.22, "onset_above_band_gap_eV": 0.32, "onset_of_direct_absorption_at_10_per_μm_eV": 4.84, "direct_absorption_at_589_nm_per_μm": 0, "efficiency_of_an_ideal_solar_cell_0.5_μm_thick_by_direct_absorption_percent": 0.0}, "structure": {"cell": {"a": 8.377, "b": 14.261, "c": 8.027, "beta": 109.83}, "sites": [["Cs", "4g", 0, 0.3365, 0], ["Na", "2a", 0, 0, 0], ["Tl", "2d", 0, 0.5, 0.5], ["Tl", "4h", 0, 0.1719, 0.5], ["Br", "4i", 0.208, 0, 0.7327], ["Br", "8j", 0.2247, 0.1453, 0.2439]], "relaxed_in": "r²SCAN+rVV10", "starting_structure": "a calculated one from the Alexandria database"}, "ground_state": {"method": "r²SCAN+rVV10", "program": "dft", "energy_above_hull_meV_per_atom": 58, "magnetic_order": "none"}, "notes_on_the_results": {"notes": ["Every transition is moved up by 0.54 eV, which makes the least direct gap 4.02 eV, as in HSE06. The band gap in HSE06 is 3.90 eV, and without phonons nothing is absorbed between the two.", "The transition across r²SCAN+rVV10's least direct gap, at the zone-boundary point k = (0, 0, 0.5), is weak: its Kane energy 2|p|²/m is 0.80 eV, as a mean over polarisations. That is summed over the 2 transitions within about 0.03 eV of the lowest. The first transition at that point whose mean Kane energy is 1 eV or more lies 0.77 eV higher.", "Some polarisation reaches 1 per μm at 4.06 eV, and at 4.52 eV all of them do, a spread of 0.45 eV. The first polarisation lies at 30° from c and the last along b, 90° apart.", "Up to 11 eV, the mean ε₂, smoothed by 0.1 eV, has peaks of 6.4 at 5.7 eV, 6.4 at 6.4 eV and 2.8 at 10.5 eV.", "Spin–orbit coupling, which is left out, narrows the least direct gap by 0.21 eV, and may move the onsets by as much."]}, "run_times": {"this_property": ["HSE06 single point with band energies (12 atoms, 18 k-points, bands at 8 k-points): 19 s on 16 vCPUs (Intel Xeon).", "r²SCAN+rVV10 single point with independent-particle optics (12 atoms, 36 k-points, 130 bands, k·p interpolation between the k-points): 83 s on 4 vCPUs (Intel Xeon).", "r²SCAN+rVV10 single point with independent-particle optics (12 atoms, 36 k-points, 1 k-point for the optics, 31 empty bands): 52 s on 4 vCPUs (Intel Xeon).", "Together these used 14 vCPU-minutes."]}}